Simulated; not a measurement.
{"formula": "C6H12CaN4O9S2", "space_group": "P-1", "property": "band gap", "method": {"name": "HSE06, without phonons or spin–orbit coupling, but for the values that name the coupling", "program": "dft", "known_error": "In our tests on crystals other than halides to which it gave 4 to 6 eV, HSE06 missed 14 measured band gaps by 0.4 eV on average, nearly always too narrow, and 28 edges of absorption by as much, either way."}, "notes": ["Coordinates of k are in the reciprocal axes of the conventional cell."], "structure": {"cell": {"a": 5.866, "b": 9.164, "c": 12.787, "alpha": 76.14, "beta": 89.77, "gamma": 79.45}, "sites": [["Ca", "2i", 0.189, 0.0572, 0.2004], ["C", "2i", 0.1292, 0.4473, 0.1277], ["C", "2i", 0.2053, 0.448, 0.6478], ["C", "2i", 0.2243, 0.5802, 0.1021], ["C", "2i", 0.2929, 0.5822, 0.6253], ["C", "2i", 0.4616, 0.5308, 0.1197], ["C", "2i", 0.4659, 0.4632, 0.3797], ["O", "2i", 0.0289, 0.8608, 0.3262], ["O", "2i", 0.0785, 0.2211, 0.4497], ["O", "2i", 0.0967, 0.8114, 0.9404], ["O", "2i", 0.1009, 0.7913, 0.719], ["O", "2i", 0.1655, 0.2386, 0.9131], ["O", "2i", 0.1902, 0.8588, 0.1113], ["O", "2i", 0.2906, 0.8675, 0.5528], ["O", "2i", 0.449, 0.975, 0.3545], ["O", "2i", 0.4538, 0.974, 0.8816], ["N", "2i", 0.2948, 0.324, 0.1592], ["N", "2i", 0.3885, 0.3344, 0.6554], ["N", "2i", 0.4095, 0.6147, 0.3614], ["N", "2i", 0.4946, 0.378, 0.1524], ["H", "2i", 0.0497, 0.5639, 0.8755], ["H", "2i", 0.0296, 0.136, 0.603], ["H", "2i", 0.0312, 0.4266, 0.6586], ["H", "2i", 0.1505, 0.7676, 0.3403], ["H", "2i", 0.3364, 0.3915, 0.3966], ["H", "2i", 0.3439, 0.9065, 0.9049], ["H", "2i", 0.3732, 0.9393, 0.4217], ["H", "2i", 0.3536, 0.6949, 0.8187], ["H", "2i", 0.39, 0.2201, 0.6651], ["H", "2i", 0.3815, 0.0693, 0.8989], ["H", "2i", 0.3988, 0.4055, 0.8877], ["H", "2i", 0.4465, 0.9633, 0.6256], ["S", "2i", 0.0735, 0.7666, 0.0587], ["S", "2i", 0.1376, 0.7674, 0.6093]], "relaxed_in": "r²SCAN+rVV10", "starting_structure": "a measured one from the Crystallography Open Database"}, "values": {"band_gap_eV": 5.94, "gap_type": "direct", "valence_top_at": "zone-boundary point k = (0.5, 0, 0)", "conduction_bottom_at": "zone-boundary point k = (0.5, 0, 0)", "least_direct_gap_eV": 5.94, "band_gap_with_spin_orbit_eV": 5.94}, "ground_state": {"method": "r²SCAN+rVV10", "program": "dft", "energy_above_hull_meV_per_atom": 192, "band_gap_eV": 4.97, "magnetic_order": "none"}, "notes_on_the_results": {"notes": ["Spin–orbit coupling doesn't change the gap in r²SCAN on this structure, and so is taken not to change HSE06's."]}, "run_times": {"this_property": ["HSE06 single point with band energies (68 atoms, 12 k-points, bands at 5 k-points): 45 s on 32 vCPUs (AMD EPYC).", "r²SCAN single point, 2 runs (68 atoms): 18 s (24 k-points) and 40 s (72 k-points) on 16 vCPUs (AMD EPYC).", "r²SCAN single point with band energies, 3 runs (68 atoms, 24 k-points): from 29 s (bands at 47 k-points) to 51 s (bands at 109 k-points) on 16 vCPUs (AMD EPYC), summing to 1.8 min.", "r²SCAN+SOC single point with band energies (68 atoms, 24 k-points, with a search for the band edges over many further k-points): 46 s on 16 vCPUs (AMD EPYC).", "Together these used 81 vCPU-minutes.", "Of these, the runs added for a study of the band edges with spin–orbit coupling (methods run: r²SCAN, r²SCAN+SOC) used 57 vCPU-minutes.", "A calculation may also rest on runs that weren't added for it."]}}